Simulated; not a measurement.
{"formula": "Mg6In5Al", "space_group": "Immm", "property": "Bader charges", "method": {"name": "r²SCAN, with Bader's analysis of the density", "program": "our DFT code", "known_error": "In our tests on over 100 crystals, our DFT code's and VASP's mean charges of an element differed by 0.01 e in the median, and by about 0.3 e at most, in perchlorates, where our DFT code's match a calculation with all the electrons."}, "notes": ["Sites are numbered by element in the order of the structure's list, and are given only where an element's atoms differ by 0.05 e or more.", "A Bader charge is not an oxidation state: in a salt it's usually smaller, and in an alloy it also counts how the atoms share the space.", "Our own script averages the atoms' charges, and gives any maximum of the density on a bond between two like atoms of a non-metal or metalloid to those atoms.", "Electrons between the atoms, as in an electride, count as an atom's unless the density has a maximum there."], "structure": {"cell": {"a": 4.492, "b": 8.702, "c": 13.522}, "sites": [["Mg", "4g", 0, 0.2522, 0], ["Mg", "8l", 0, 0.2478, 0.3353], ["In", "2b", 0, 0.5, 0.5], ["In", "4i", 0, 0, 0.1683], ["In", "4j", 0.5, 0, 0.3407], ["Al", "2c", 0.5, 0.5, 0]], "relaxed_in": "r²SCAN", "starting_structure": "a calculated one from the Alexandria database"}, "values": {"mean_charges_e": {"Mg": 1.44, "In": -1.49, "Al": -1.19}, "charges_of_unlike_sites_e": {"In1": -1.46, "In2": -1.45, "In3": -1.54}, "mean_basin_volumes_Å3": {"Mg": 7.9, "In": 37.0, "Al": 31.8}}, "ground_state": {"method": "r²SCAN", "program": "our DFT code", "energy_above_hull_meV_per_atom": 17, "magnetic_order": "none"}, "run_times": {"this_property": ["Our DFT code, r²SCAN single point with Bader charges (12 atoms, 324 k-points): 39 s on 4 vCPUs (AMD EPYC)."]}}